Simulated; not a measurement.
{"formula": "Mg5Ni6Ge", "space_group": "Immm", "property": "orbital make-up of the electronic states", "method": {"name": "r²SCAN, with Löwdin's projections of the states", "program": "our DFT code", "known_error": "In our tests on 61 crystals, our DFT code and VASP agreed within 0.05 eV on a centre and 1 point on a share nine times in ten, but another choice of orbitals often changes a share by 10 to 60% of itself, and typically moves a centre by 0.1 eV, or by 0.3 for an early metal's d and 0.7 for a metal's p."}, "notes": ["Our DFT code projects the states on free atoms' orbitals, made orthogonal by Löwdin's method, and our own script averages over energy, so counts and shares are approximate.", "A shell's centre is the mean energy of the middle 80% of its filled states, over all its element's atoms, and its marks are the means around their 10% and 90% points. Its count includes its share of the bonds, so a formally empty shell has one too.", "Energies are from the Fermi level, and states are counted down to −12 eV, or −17 for Ge 4s and Ge 4p. A shell may have gaps between its marks, so its centre is a mean and needn't be a level. Weight in a distant band can pull a mark far out, and the centre too.", "Densities of states are of both spins, and are converged to about 5%, except beside narrow peaks and in dips. Those at the Fermi level are averaged over about 0.1 eV, so beside a steep edge they take in its tail.", "The rest of the states lies in shells that aren't named, such as most elements' outer s, or in no orbital, as between the atoms. Most metals' empty p shells aren't projected on, so their neighbours' counts and shares take in part of that weight."], "caution": "The crystal's structure or ground state is in some doubt; see the notes after the results.", "values": {"filled_shells": {"Ni 3d": {"electrons_per_atom": 9.1, "centre_eV": -1.79, "lower_mark_eV": -3.0, "upper_mark_eV": -0.9}, "Ge 4s": {"electrons_per_atom": 1.5, "centre_eV": -9.71, "lower_mark_eV": -10.8, "upper_mark_eV": -4.7}, "Ge 4p": {"electrons_per_atom": 3.6, "centre_eV": -4.31, "lower_mark_eV": -6.5, "upper_mark_eV": -1.1}}, "states_at_the_fermi_level_per_eV_per_atom": 0.59, "mean_states_per_eV_per_atom_in_ranges_from_the_fermi_level": {"−1.5 to 0 eV": 1.25, "−0.3 to 0 eV": 0.68, "0 to 0.3 eV": 0.5, "0 to 1.5 eV": 0.35}, "shares_at_the_fermi_level_percent": {"Ni 3d": 63, "Ge 4p": 6, "Ge 4s": 1, "the rest": 31}, "states_at_the_fermi_level_per_eV_per_atom_of_its_element": {"Ni 3d": 0.74, "Ge 4s": 0.059, "Ge 4p": 0.42}}, "structure": {"cell": {"a": 4.252, "b": 5.917, "c": 12.745}, "sites": [["Mg", "2a", 0, 0, 0], ["Mg", "4i", 0, 0, 0.3222], ["Mg", "4j", 0.5, 0, 0.1638], ["Ni", "4h", 0, 0.222, 0.5], ["Ni", "8l", 0, 0.2666, 0.1562], ["Ge", "2d", 0.5, 0, 0.5]], "relaxed_in": "r²SCAN", "starting_structure": "a calculated one from the Alexandria database"}, "ground_state": {"method": "r²SCAN", "program": "our DFT code", "energy_above_hull_meV_per_atom": 90, "magnetic_order": "none", "kind_of_order_is_decided_in_this_method": false}, "notes_on_the_results": {"notes": ["Within 1.5 eV of the Fermi level the density of states, per eV and atom and averaged over about 0.1 eV, is highest (3.32) at the lower end of that range. Within 1.5 eV of the Fermi level it is lowest (0.25) at −0.50 eV.", "The remaining notes are on the crystal's structure and ground state.", "The crystal's relaxation began in space group C2/m with 12 atoms in the primitive cell, and ended within 0.03 Å of the higher symmetry of space group Immm.", "The magnetic order is undecided, since the lowest states are too close to rank with confidence."]}, "run_times": {"this_property": ["Our DFT code, r²SCAN single point with density of states (12 atoms, 441 k-points, 2,304-point k-mesh for the density of states): 47 s on 16 vCPUs (AMD EPYC)."]}}